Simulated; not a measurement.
{"formula": "CsTlO2", "space_group": "R-3m", "property": "effective masses", "method": {"name": "r²SCAN without spin–orbit coupling or phonons, as the bare bands' conductivity masses, averaged over each edge's carriers at 300 K", "program": "The DFT code and BoltzTraP2 26.3.1", "known_error": "In our tests against HSE06 with spin–orbit coupling, r²SCAN's mean masses were 8% off for the electrons of 12 semiconductors and 13% off for the holes of nine, which were mostly too light."}, "notes": ["A carrier's mass is the harmonic mean over directions.", "The distance to the next band is the least at one k-point, among the states within 0.1 eV of the edge.", "Coordinates of k are in the reciprocal axes of the conventional cell.", "The remaining notes are on the crystal's structure and ground state.", "The gap in r²SCAN is typically 20 to 30% too narrow, by our tests."], "structure": {"cell": {"a": 3.551, "c": 20.112}, "sites": [["Cs", "3a", 0, 0, 0], ["Tl", "3b", 0, 0, 0.5], ["O", "6c", 0, 0, 0.2237]], "relaxed_in": "r²SCAN", "starting_structure": "a calculated one from the Materials Cloud three-dimensional crystals database, as copied in the data set Massive Atomic Diversity"}, "values": {"electron_mass_mₑ": 0.34, "electron_masses_by_direction_mₑ": {"in the ab plane": 0.33, "along c": 0.36}, "electron_density_of_states_mass_mₑ": 0.33, "effective_density_of_conduction_states_at_300_K_per_cm3": 4.8e+18, "conduction_bottom_at": "Γ", "distance_to_the_next_conduction_band_eV": 3.41, "hole_mass_mₑ": 2.1, "hole_masses_by_direction_mₑ": {"in the ab plane": 2.2, "along c": 2.0}, "hole_density_of_states_mass_mₑ": 11, "effective_density_of_valence_states_at_300_K_per_cm3": 8.8e+20, "valence_top_at": "zone-boundary point k = (0.5, 0, 0.5)", "distance_to_the_next_valence_band_eV": 0.0}, "ground_state": {"method": "r²SCAN", "program": "dft", "energy_above_hull_meV_per_atom": 26, "magnetic_order": "none"}, "notes_on_the_results": {"notes": ["The remaining notes are on the crystal's structure and ground state.", "The crystal lies 26 meV per atom above another structure of this formula, one from OQMD in space group C2/c."]}, "run_times": {"this_property": ["r²SCAN single point with band energies, 6 runs (4 atoms, 196 k-points): from 6 s to 13 s (both of those: bands at 320 k-points) on 4 vCPUs (AMD EPYC), summing to 55 s.", "BoltzTraP2, band interpolation and Boltzmann transport (4 atoms, 4 bands, 660 irreducible k-points): 43 s on 4 vCPUs (AMD EPYC).", "Together these used 6.5 vCPU-minutes."]}}